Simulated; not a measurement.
{"formula": "Ag2AuNpO6", "space_group": "C2/m", "property": "band gap", "method": {"name": "HSE06, without phonons or spin–orbit coupling, but for the values that name the coupling", "program": "dft", "known_error": "In our three tests on gaps that end in an empty f level, HSE06 without spin–orbit coupling lay 0 to 1.1 eV above the measured optical gap."}, "notes": ["The change that spin–orbit coupling makes to the gap is from HSE06 made self-consistent with it.", "Coordinates of k are in the reciprocal axes of the conventional cell."], "structure": {"cell": {"a": 10.663, "b": 5.697, "c": 4.963, "beta": 111.95}, "sites": [["Ag", "4i", 0.2265, 0, 0.7032], ["Au", "2a", 0, 0, 0], ["Np", "2d", 0, 0.5, 0.5], ["O", "4i", 0.3383, 0, 0.1874], ["O", "8j", 0.0831, 0.235, 0.3104]], "relaxed_in": "r²SCAN", "starting_structure": "a calculated one from the Alexandria database"}, "values": {"band_gap_eV": 1.4, "gap_type": "indirect", "valence_top_at": "Γ", "conduction_bottom_at": "zone-boundary point k = (0, 0, 0.5)", "least_direct_gap_eV": 1.59, "least_direct_gap_at": "zone-boundary point k = (1, 0, −0.5)", "band_gap_with_spin_orbit_eV": 1.43, "least_direct_gap_with_spin_orbit_eV": 1.56}, "ground_state": {"method": "r²SCAN", "program": "dft", "energy_above_hull_meV_per_atom": 31, "band_gap_eV": 0.3, "band_gap_with_spin_orbit_eV": 0.24, "magnetic_order": "none"}, "notes_on_the_results": {"notes": ["The coupling changes the ground state's gap by at most a third, and on average narrows its direct gaps by under a third of the least one, so the bands are taken not to be inverted by it."]}, "run_times": {"this_property": ["HSE06 single point with band energies, 2 runs (10 atoms): 3.1 min (100 k-points, bands at 7 k-points) and 3.9 min (135 k-points, bands at 8 k-points) on 16 vCPUs (Intel Xeon).", "HSE06+SOC single point with band energies (10 atoms, 100 k-points, bands at 1 k-point): 33 min on 16 vCPUs (Intel Xeon).", "Together these used 11 vCPU-hours."]}}